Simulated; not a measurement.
{"formula": "K2NaCdF6", "space_group": "P2_1/c", "property": "band gap", "method": {"name": "HSE06, without phonons or spin–orbit coupling", "program": "dft", "known_error": "We have no test on such magnets, and in our tests on 44 magnetic insulators of 3d metals HSE06 missed the measured gap by 0.7 eV on average."}, "notes": ["The remaining notes are on the crystal's structure and ground state.", "Without a U, r²SCAN can turn an insulating oxide or halide with moments into a metal.", "r²SCAN can give a metal moments that are too large, or that the real one lacks, and can choose the wrong order."], "structure": {"cell": {"a": 6.04, "b": 6.076, "c": 10.461, "beta": 125.2}, "sites": [["K", "4e", 0.2425, 0.036, 0.7496], ["Na", "2a", 0, 0, 0], ["Cd", "2d", 0.5, 0, 0.5], ["F", "4e", 0.1859, 0.2075, 0.4659], ["F", "4e", 0.2601, 0.7191, 0.4649], ["F", "4e", 0.3222, 0.0161, 0.2563]], "relaxed_in": "r²SCAN", "starting_structure": "a calculated one from the Alexandria database"}, "values": {"band_gap_eV": 0.44, "gap_type": "direct", "valence_top_at": "Γ", "conduction_bottom_at": "Γ", "least_direct_gap_eV": 0.44, "sizes_of_the_largest_moments_within_atomic_spheres_μB": {"Cd": 0.23, "F": 0.22}}, "ground_state": {"method": "r²SCAN", "program": "dft", "energy_above_hull_meV_per_atom": 11, "band_gap_eV": 0.0, "magnetic_order": "ferromagnetic"}, "notes_on_the_results": {"notes": ["Both edges belong to the minority spin."]}, "run_times": {"this_property": ["HSE06 single point with band energies, 2 runs (20 atoms, 60 k-points, spin-polarised): 3.5 min (bands at 5 k-points) and 4.9 min (bands at 12 k-points) on 16 vCPUs (Intel Xeon)."]}}